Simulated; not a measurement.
{"material": "amorphous Y₀.₈Ga₀.₂O₁.₅ on 4H-SiC", "family": "amorphous insulators on GaN and silicon carbide", "design": {"channel": "4H-SiC", "host": "Y", "guest": "Ga", "share": 0.2, "nitrogen": 0}, "what": "one periodic stack of amorphous Y₀.₈Ga₀.₂O₁.₅ and 4H-SiC(0001), with two interfaces", "formula": "Ga8Y32C120H24O72Si120", "method": "Quenched from the melt with the learned potential PET-MAD, and partly relaxed in r²SCAN with the channel's inner planes held. The barriers use this stack's line-up, HSE06 edges for the channel, and dielectric-dependent PBE0 edges for the vibrating glass. The channel is two mirrored halves, whose backs are capped with hydrogen and face each other across a gap.", "check_against_measurements": {"summary": "Barriers for holes were compared with 18 photoemission values from three groups, mostly of simple oxides on GaN. A change of insulator within one group's values was 0.63 eV off, against 1.03 eV for predicting no change, but among the metal oxides alone it was hardly better than predicting no change. Barriers for electrons failed the same check (1.6 eV off, no better than no change), and oxynitrides, the interface's own dipole and the other properties are unchecked.", "properties": {"barrier for holes": {"bar": "missed, with an error in a change of 0.63 eV, where 0.5 was allowed and predicting no change gives 1.03", "least_change_taken_as_resolved": "0.65 eV"}}, "failed": {"barrier for electrons": "an error in a change of 1.63 eV, against a bar of 0.50 and 1.60 for predicting no change"}}, "known_limit": "Against 12 measured cases on GaN and SiC, ten of this method's conduction edges were within about 0.8 eV, as often high as low. MgO's was about 3 eV too low, and that of an oxide of Al and Ti 1.5 eV too high. So a change in the barrier for electrons between insulators was no better than predicting none.", "caveats": ["By our own rule, a cell is partly crystallised if its cations' strongest Bragg peak is over half a perfect crystal's. Glassy ones have 0.15 to 0.4 of it, and some lie between.", "The hybrid's gaps of these glasses can miss those of real films by about 2 eV either way. Silica's is 9.9 eV against a measured 8.9 (Afanas'ev and Stesmans, 2000), and MgO's barriers on GaN are 2.3 eV for holes and 0.1 for electrons, against a measured 1.2 and 2.8 (Supardan and colleagues, 2019)."], "quench_ps": 13.8, "partly_crystallised": false, "strongest_bragg_peak_of_the_cations": 0.274, "barriers_ev": {"electrons": 1.467, "holes": 0.932}, "r2scan_gap_at_one_k_point_ev": 0.077, "largest_force_left_ev_angstrom": 0.059, "structure_from_learned_potential": {"lattice_angstrom": [[9.228, 5.328, 0.0], [-9.228, 5.328, 0.0], [0.0, 0.0, 45.791]], "sites_fractional": [["Si", 0.9974, 0.5046, 0.5996], ["Si", 0.1645, 0.8319, 0.5959], ["Si", 0.0008, 0.003, 0.5968], ["Si", 0.1674, 0.3337, 0.6006], ["Si", 0.3293, 0.6677, 0.6], ["Si", 0.3303, 0.1651, 0.5964], ["Si", 0.4977, 0.5, 0.6009], ["Si", 0.6687, 0.836, 0.5999], ["Si", 0.4964, 0.0015, 0.599], ["Si", 0.6665, 0.334, 0.5999], ["Si", 0.8317, 0.6679, 0.5992], ["Si", 0.8311, 0.1691, 0.6011], ["C", 0.1647, 0.6661, 0.584], ["C", 0.3321, 0.9988, 0.5826], ["C", 0.1656, 0.17, 0.5833], ["C", 0.3324, 0.5011, 0.5857], ["C", 0.4997, 0.8343, 0.5857], ["C", 0.4992, 0.3344, 0.5855], ["C", 0.6643, 0.6669, 0.5853], ["C", 0.8332, 0.0033, 0.5853], ["C", 0.666, 0.1675, 0.5851], ["C", 0.8309, 0.5012, 0.5847], ["C", 0.9975, 0.8337, 0.5835], ["C", 0.9994, 0.3352, 0.5863], ["Si", 0.1664, 0.6661, 0.5435], ["Si", 0.3335, 0.0001, 0.5427], ["Si", 0.1668, 0.1677, 0.5431], ["Si", 0.3332, 0.5002, 0.5445], ["Si", 0.5, 0.8333, 0.5444], ["Si", 0.4999, 0.3337, 0.5441], ["Si", 0.6657, 0.6664, 0.5443], ["Si", 0.833, 0.0009, 0.544], ["Si", 0.6669, 0.1669, 0.5442], ["Si", 0.8328, 0.5, 0.544], ["Si", 0.999, 0.833, 0.5431], ["Si", 0.9998, 0.3335, 0.5447], ["C", 0.1667, 0.5, 0.5298], ["C", 0.3333, 0.8333, 0.5298], ["C", 0.1667, 1.0, 0.5298], ["C", 0.3333, 0.3333, 0.5298], ["C", 0.5, 0.6667, 0.5298], ["C", 0.5, 0.1667, 0.5298], ["C", 0.6667, 0.5, 0.5298], ["C", 0.8333, 0.8333, 0.5298], ["C", 0.6667, 1.0, 0.5298], ["C", 0.8333, 0.3333, 0.5298], ["C", 0.0, 0.6667, 0.5298], ["C", 0.0, 0.1667, 0.5298], ["Si", 0.1667, 0.5, 0.4885], ["Si", 0.3333, 0.8333, 0.4885], ["Si", 0.1667, 1.0, 0.4885], ["Si", 0.3333, 0.3333, 0.4885], ["Si", 0.5, 0.6667, 0.4885], ["Si", 0.5, 0.1667, 0.4885], ["Si", 0.6667, 0.5, 0.4885], ["Si", 0.8333, 0.8333, 0.4885], ["Si", 0.6667, 1.0, 0.4885], ["Si", 0.8333, 0.3333, 0.4885], ["Si", 0.0, 0.6667, 0.4885], ["Si", 0.0, 0.1667, 0.4885], ["C", 0.1667, 0.6667, 0.4747], ["C", 0.3333, 0.0, 0.4747], ["C", 0.1667, 0.1667, 0.4747], ["C", 0.3333, 0.5, 0.4747], ["C", 0.5, 0.8333, 0.4747], ["C", 0.5, 0.3333, 0.4747], ["C", 0.6667, 0.6667, 0.4747], ["C", 0.8333, 0.0, 0.4747], ["C", 0.6667, 0.1667, 0.4747], ["C", 0.8333, 0.5, 0.4747], ["C", 0.0, 0.8333, 0.4747], ["C", 0.0, 0.3333, 0.4747], ["Si", 0.1667, 0.6667, 0.4335], ["Si", 0.3333, 0.0, 0.4335], ["Si", 0.1667, 0.1667, 0.4335], ["Si", 0.3333, 0.5, 0.4335], ["Si", 0.5, 0.8333, 0.4335], ["Si", 0.5, 0.3333, 0.4335], ["Si", 0.6667, 0.6667, 0.4335], ["Si", 0.8333, 0.0, 0.4335], ["Si", 0.6667, 0.1667, 0.4335], ["Si", 0.8333, 0.5, 0.4335], ["Si", 0.0, 0.8333, 0.4335], ["Si", 0.0, 0.3333, 0.4335], ["C", 1.0, 0.5, 0.4199], ["C", 0.1667, 0.8333, 0.4199], ["C", 0.0, 0.0, 0.4199], ["C", 0.1667, 0.3333, 0.4199], ["C", 0.3333, 0.6667, 0.4199], ["C", 0.3333, 0.1667, 0.4199], ["C", 0.5, 0.5, 0.4199], ["C", 0.6667, 0.8333, 0.4199], ["C", 0.5, 1.0, 0.4199], ["C", 0.6667, 0.3333, 0.4199], ["C", 0.8333, 0.6667, 0.4199], ["C", 0.8333, 0.1667, 0.4199], ["Si", 1.0, 0.5, 0.3785], ["Si", 0.1667, 0.8333, 0.3785], ["Si", 0.0, 0.0, 0.3785], ["Si", 0.1667, 0.3333, 0.3785], ["Si", 0.3333, 0.6667, 0.3785], ["Si", 0.3333, 0.1667, 0.3785], ["Si", 0.5, 0.5, 0.3785], ["Si", 0.6667, 0.8333, 0.3785], ["Si", 0.5, 1.0, 0.3785], ["Si", 0.6667, 0.3333, 0.3785], ["Si", 0.8333, 0.6667, 0.3785], ["Si", 0.8333, 0.1667, 0.3785], ["C", 0.1667, 0.6667, 0.3647], ["C", 0.3333, 0.0, 0.3647], ["C", 0.1667, 0.1667, 0.3647], ["C", 0.3333, 0.5, 0.3647], ["C", 0.5, 0.8333, 0.3647], ["C", 0.5, 0.3333, 0.3647], ["C", 0.6667, 0.6667, 0.3647], ["C", 0.8333, 0.0, 0.3647], ["C", 0.6667, 0.1667, 0.3647], ["C", 0.8333, 0.5, 0.3647], ["C", 0.0, 0.8333, 0.3647], ["C", 0.0, 0.3333, 0.3647], ["H", 0.1667, 0.6667, 0.3414], ["H", 0.3333, 0.0, 0.3414], ["H", 0.1667, 0.1667, 0.3414], ["H", 0.3333, 0.5, 0.3414], ["H", 0.5, 0.8333, 0.3414], ["H", 0.5, 0.3333, 0.3414], ["H", 0.6667, 0.6667, 0.3414], ["H", 0.8333, 0.0, 0.3414], ["H", 0.6667, 0.1667, 0.3414], ["H", 0.8333, 0.5, 0.3414], ["H", 0.0, 0.8333, 0.3414], ["H", 0.0, 0.3333, 0.3414], ["Si", 0.9972, 0.5022, 0.9981], ["Si", 0.1625, 0.8349, 0.0006], ["Si", 0.9966, 0.9982, 0.9989], ["Si", 0.1633, 0.333, 0.008], ["Si", 0.3223, 0.6651, 0.9989], ["Si", 0.3341, 0.1711, 0.9958], ["Si", 0.4965, 0.5031, 0.9974], ["Si", 0.6629, 0.834, 0.9985], ["Si", 0.4967, 0.9996, 0.008], ["Si", 0.6661, 0.3357, 0.9971], ["Si", 0.8304, 0.6683, 0.9987], ["Si", 0.8303, 0.163, 0.9999], ["C", 0.1611, 0.6663, 0.014], ["C", 0.3319, 0.005, 0.0134], ["C", 0.1668, 0.1664, 0.0127], ["C", 0.3308, 0.5018, 0.0134], ["C", 0.4943, 0.8304, 0.0134], ["C", 0.4988, 0.3357, 0.0114], ["C", 0.6615, 0.6674, 0.0129], ["C", 0.8301, 0.9985, 0.0137], ["C", 0.6651, 0.1682, 0.0132], ["C", 0.8306, 0.4991, 0.0128], ["C", 0.9968, 0.8344, 0.014], ["C", 0.9958, 0.3335, 0.0134], ["Si", 0.1649, 0.6663, 0.0548], ["Si", 0.3329, 0.0015, 0.0554], ["Si", 0.1672, 0.166, 0.0551], ["Si", 0.3339, 0.5009, 0.0554], ["Si", 0.4991, 0.8321, 0.0555], ["Si", 0.5005, 0.3345, 0.0536], ["Si", 0.6663, 0.6667, 0.0542], ["Si", 0.8327, 0.9988, 0.0547], ["Si", 0.6669, 0.1679, 0.0554], ["Si", 0.8328, 0.5004, 0.0541], ["Si", 0.9983, 0.8326, 0.0547], ["Si", 0.9989, 0.3337, 0.0555], ["C", 0.1667, 0.5, 0.0686], ["C", 0.3333, 0.8333, 0.0686], ["C", 0.1667, 1.0, 0.0686], ["C", 0.3333, 0.3333, 0.0686], ["C", 0.5, 0.6667, 0.0686], ["C", 0.5, 0.1667, 0.0686], ["C", 0.6667, 0.5, 0.0686], ["C", 0.8333, 0.8333, 0.0686], ["C", 0.6667, 1.0, 0.0686], ["C", 0.8333, 0.3333, 0.0686], ["C", 0.0, 0.6667, 0.0686], ["C", 0.0, 0.1667, 0.0686], ["Si", 0.1667, 0.5, 0.11], ["Si", 0.3333, 0.8333, 0.11], ["Si", 0.1667, 1.0, 0.11], ["Si", 0.3333, 0.3333, 0.11], ["Si", 0.5, 0.6667, 0.11], ["Si", 0.5, 0.1667, 0.11], ["Si", 0.6667, 0.5, 0.11], ["Si", 0.8333, 0.8333, 0.11], ["Si", 0.6667, 1.0, 0.11], ["Si", 0.8333, 0.3333, 0.11], ["Si", 0.0, 0.6667, 0.11], ["Si", 0.0, 0.1667, 0.11], ["C", 0.1667, 0.6667, 0.1237], ["C", 0.3333, 0.0, 0.1237], ["C", 0.1667, 0.1667, 0.1237], ["C", 0.3333, 0.5, 0.1237], ["C", 0.5, 0.8333, 0.1237], ["C", 0.5, 0.3333, 0.1237], ["C", 0.6667, 0.6667, 0.1237], ["C", 0.8333, 0.0, 0.1237], ["C", 0.6667, 0.1667, 0.1237], ["C", 0.8333, 0.5, 0.1237], ["C", 0.0, 0.8333, 0.1237], ["C", 0.0, 0.3333, 0.1237], ["Si", 0.1667, 0.6667, 0.165], ["Si", 0.3333, 0.0, 0.165], ["Si", 0.1667, 0.1667, 0.165], ["Si", 0.3333, 0.5, 0.165], ["Si", 0.5, 0.8333, 0.165], ["Si", 0.5, 0.3333, 0.165], ["Si", 0.6667, 0.6667, 0.165], ["Si", 0.8333, 0.0, 0.165], ["Si", 0.6667, 0.1667, 0.165], ["Si", 0.8333, 0.5, 0.165], ["Si", 0.0, 0.8333, 0.165], ["Si", 0.0, 0.3333, 0.165], ["C", 1.0, 0.5, 0.1786], ["C", 0.1667, 0.8333, 0.1786], ["C", 0.0, 0.0, 0.1786], ["C", 0.1667, 0.3333, 0.1786], ["C", 0.3333, 0.6667, 0.1786], ["C", 0.3333, 0.1667, 0.1786], ["C", 0.5, 0.5, 0.1786], ["C", 0.6667, 0.8333, 0.1786], ["C", 0.5, 1.0, 0.1786], ["C", 0.6667, 0.3333, 0.1786], ["C", 0.8333, 0.6667, 0.1786], ["C", 0.8333, 0.1667, 0.1786], ["Si", 1.0, 0.5, 0.2199], ["Si", 0.1667, 0.8333, 0.2199], ["Si", 0.0, 0.0, 0.2199], ["Si", 0.1667, 0.3333, 0.2199], ["Si", 0.3333, 0.6667, 0.2199], ["Si", 0.3333, 0.1667, 0.2199], ["Si", 0.5, 0.5, 0.2199], ["Si", 0.6667, 0.8333, 0.2199], ["Si", 0.5, 1.0, 0.2199], ["Si", 0.6667, 0.3333, 0.2199], ["Si", 0.8333, 0.6667, 0.2199], ["Si", 0.8333, 0.1667, 0.2199], ["C", 0.1667, 0.6667, 0.2337], ["C", 0.3333, 0.0, 0.2337], ["C", 0.1667, 0.1667, 0.2337], ["C", 0.3333, 0.5, 0.2337], ["C", 0.5, 0.8333, 0.2337], ["C", 0.5, 0.3333, 0.2337], ["C", 0.6667, 0.6667, 0.2337], ["C", 0.8333, 0.0, 0.2337], ["C", 0.6667, 0.1667, 0.2337], ["C", 0.8333, 0.5, 0.2337], ["C", 0.0, 0.8333, 0.2337], ["C", 0.0, 0.3333, 0.2337], ["H", 0.1667, 0.6667, 0.2571], ["H", 0.3333, 0.0, 0.2571], ["H", 0.1667, 0.1667, 0.2571], ["H", 0.3333, 0.5, 0.2571], ["H", 0.5, 0.8333, 0.2571], ["H", 0.5, 0.3333, 0.2571], ["H", 0.6667, 0.6667, 0.2571], ["H", 0.8333, 0.0, 0.2571], ["H", 0.6667, 0.1667, 0.2571], ["H", 0.8333, 0.5, 0.2571], ["H", 0.0, 0.8333, 0.2571], ["H", 0.0, 0.3333, 0.2571], ["O", 0.8269, 0.174, 0.6368], ["O", 0.6308, 0.8237, 0.7569], ["O", 0.7073, 0.0291, 0.8513], ["O", 0.6838, 0.6832, 0.6867], ["O", 0.8809, 0.5734, 0.9121], ["O", 0.0841, 0.374, 0.8388], ["Y", 0.4966, 0.687, 0.6645], ["Y", 0.8791, 0.5215, 0.8639], ["O", 0.468, 0.9575, 0.7801], ["O", 0.2008, 0.3892, 0.7831], ["O", 0.653, 0.0926, 0.7191], ["O", 0.8227, 0.665, 0.964], ["Y", 0.8442, 0.0051, 0.9354], ["O", 0.135, 0.889, 0.8144], ["O", 0.0005, 0.4966, 0.9627], ["O", 0.3662, 0.498, 0.6921], ["O", 0.8893, 0.9711, 0.8903], ["Y", 0.1359, 0.7037, 0.9334], ["O", 0.905, 0.968, 0.7111], ["Y", 0.1402, 0.968, 0.8638], ["Y", 0.2244, 0.7925, 0.6751], ["O", 0.5731, 0.5382, 0.7764], ["O", 0.4919, 0.4944, 0.6362], ["Ga", 0.2733, 0.5877, 0.7817], ["Y", 0.9512, 0.3632, 0.7949], ["Y", 0.0133, 0.6341, 0.735], ["O", 0.9597, 0.8091, 0.7555], ["Y", 0.6382, 0.3969, 0.8072], ["O", 0.6835, 0.8411, 0.6352], ["O", 0.7006, 0.7111, 0.9101], ["Ga", 0.5553, 0.992, 0.8781], ["O", 0.4834, 0.5072, 0.9618], ["O", 0.122, 0.5772, 0.6959], ["O", 0.5587, 0.3058, 0.6889], ["O", 0.6481, 0.4334, 0.8543], ["O", 0.3621, 0.8477, 0.9222], ["O", 0.7786, 0.5374, 0.7249], ["O", 0.2378, 0.8558, 0.7268], ["O", 0.1321, 0.6662, 0.8519], ["Y", 0.47, 0.7192, 0.9281], ["Y", 0.2193, 0.2844, 0.825], ["Ga", 0.0748, 0.6952, 0.8158], ["O", 0.0303, 0.0705, 0.8346], ["O", 0.6703, 0.3304, 0.9613], ["Y", 0.4601, 0.8734, 0.7349], ["O", 0.4142, 0.6814, 0.8091], ["Ga", 0.2186, 0.4926, 0.7132], ["O", 0.6431, 0.0894, 0.9138], ["O", 0.8345, 0.6745, 0.6343], ["O", 0.6663, 0.3352, 0.6349], ["O", 0.2793, 0.2268, 0.7179], ["Y", 0.9692, 0.9546, 0.7934], ["Y", 0.4195, 0.0741, 0.9228], ["O", 0.3321, 0.1707, 0.9605], ["Y", 0.9455, 0.1877, 0.8699], ["Y", 0.6293, 0.1491, 0.6678], ["O", 0.4002, 0.466, 0.8496], ["Y", 0.881, 0.1539, 0.7312], ["O", 0.3215, 0.6713, 0.635], ["O", 0.4051, 0.036, 0.8744], ["O", 0.1003, 0.8726, 0.9084], ["O", 0.6511, 0.8436, 0.9634], ["O", 0.4026, 0.2292, 0.8259], ["Y", 0.8764, 0.8584, 0.6666], ["O", 0.1683, 0.3217, 0.6358], ["Ga", 0.4542, 0.3352, 0.8661], ["O", 0.4735, 0.3233, 0.9072], ["Y", 0.6707, 0.0173, 0.8022], ["O", 0.4836, 0.0104, 0.6336], ["Y", 0.1319, 0.9912, 0.7229], ["O", 0.2958, 0.5228, 0.9061], ["O", 0.8698, 0.3349, 0.8828], ["O", 0.0091, 0.234, 0.9184], ["Y", 0.2987, 0.5951, 0.8599], ["O", 0.734, 0.8274, 0.8128], ["Ga", 0.9008, 0.7654, 0.904], ["O", 0.0221, 0.0074, 0.6322], ["O", 0.1205, 0.6216, 0.7826], ["O", 0.903, 0.7546, 0.8627], ["O", 0.5032, 0.2588, 0.7661], ["O", 0.8213, 0.3394, 0.6857], ["Y", 0.3641, 0.3076, 0.6753], ["O", 0.9974, 0.5189, 0.6346], ["Y", 0.6565, 0.5066, 0.9337], ["Y", 0.3479, 0.0589, 0.7929], ["O", 0.5055, 0.7912, 0.8781], ["O", 0.8843, 0.5375, 0.8132], ["O", 0.8268, 0.1647, 0.965], ["O", 0.2406, 0.0371, 0.6775], ["O", 0.9997, 0.008, 0.9641], ["Y", 0.2481, 0.308, 0.9197], ["O", 0.2253, 0.2051, 0.8771], ["O", 0.4447, 0.8374, 0.6875], ["O", 0.8982, 0.3742, 0.7491], ["O", 0.3098, 0.6553, 0.9642], ["O", 0.0708, 0.3048, 0.7069], ["Y", 0.7198, 0.8122, 0.862], ["O", 0.1731, 0.8499, 0.9662], ["O", 0.1684, 0.8478, 0.6312], ["O", 0.1889, 0.1129, 0.7731], ["O", 0.988, 0.7535, 0.6903], ["Ga", 0.578, 0.7007, 0.79], ["Y", 0.6724, 0.3059, 0.7321], ["Y", 0.7505, 0.7279, 0.7325], ["O", 0.329, 0.6156, 0.7432], ["Y", 0.0126, 0.3656, 0.6635], ["O", 0.8867, 0.1176, 0.7794], ["Y", 0.3534, 0.3402, 0.7561], ["Y", 0.7712, 0.5133, 0.6722], ["O", 0.7194, 0.2412, 0.8041], ["Y", 0.8488, 0.3188, 0.9293], ["Ga", 0.2177, 0.0413, 0.6392]]}, "structure_after_r2scan": {"lattice_angstrom": [[9.228, 5.328, 0.0], [-9.228, 5.328, 0.0], [0.0, 0.0, 45.791]], "sites_fractional": [["Si", 0.0008, 0.5048, 0.6004], ["Si", 0.1685, 0.8324, 0.5967], ["Si", 0.0059, 0.0043, 0.5975], ["Si", 0.171, 0.334, 0.6003], ["Si", 0.3349, 0.6685, 0.601], ["Si", 0.3333, 0.166, 0.5967], ["Si", 0.5018, 0.4999, 0.6013], ["Si", 0.6742, 0.8374, 0.6007], ["Si", 0.4995, 0.002, 0.6], ["Si", 0.6698, 0.3343, 0.6009], ["Si", 0.8367, 0.6688, 0.5997], ["Si", 0.8352, 0.1696, 0.6015], ["C", 0.1672, 0.665, 0.5848], ["C", 0.3342, 0.9977, 0.5829], ["C", 0.1676, 0.169, 0.5831], ["C", 0.3345, 0.5005, 0.5857], ["C", 0.5023, 0.8332, 0.5862], ["C", 0.502, 0.3338, 0.5855], ["C", 0.6662, 0.6654, 0.5856], ["C", 0.8361, 0.0026, 0.5856], ["C", 0.6672, 0.166, 0.5855], ["C", 0.832, 0.4995, 0.585], ["C", 0.9998, 0.833, 0.5839], ["C", 0.0003, 0.3344, 0.5862], ["Si", 0.1674, 0.6664, 0.5438], ["Si", 0.3344, 0.0004, 0.5429], ["Si", 0.1672, 0.168, 0.5431], ["Si", 0.3343, 0.5009, 0.5445], ["Si", 0.501, 0.8338, 0.5446], ["Si", 0.5009, 0.3341, 0.5441], ["Si", 0.6668, 0.6668, 0.5443], ["Si", 0.8341, 0.0013, 0.5442], ["Si", 0.6675, 0.1673, 0.5444], ["Si", 0.8336, 0.5002, 0.5441], ["Si", 1.0, 0.8335, 0.5434], ["Si", 0.0005, 0.334, 0.5446], ["C", 0.1667, 0.5, 0.5298], ["C", 0.3333, 0.8333, 0.5298], ["C", 0.1667, 1.0, 0.5298], ["C", 0.3333, 0.3333, 0.5298], ["C", 0.5, 0.6667, 0.5298], ["C", 0.5, 0.1667, 0.5298], ["C", 0.6667, 0.5, 0.5298], ["C", 0.8333, 0.8333, 0.5298], ["C", 0.6667, 1.0, 0.5298], ["C", 0.8333, 0.3333, 0.5298], ["C", 0.0, 0.6667, 0.5298], ["C", 0.0, 0.1667, 0.5298], ["Si", 0.1667, 0.5, 0.4885], ["Si", 0.3333, 0.8333, 0.4885], ["Si", 0.1667, 1.0, 0.4885], ["Si", 0.3333, 0.3333, 0.4885], ["Si", 0.5, 0.6667, 0.4885], ["Si", 0.5, 0.1667, 0.4885], ["Si", 0.6667, 0.5, 0.4885], ["Si", 0.8333, 0.8333, 0.4885], ["Si", 0.6667, 1.0, 0.4885], ["Si", 0.8333, 0.3333, 0.4885], ["Si", 0.0, 0.6667, 0.4885], ["Si", 0.0, 0.1667, 0.4885], ["C", 0.1667, 0.6667, 0.4747], ["C", 0.3333, 0.0, 0.4747], ["C", 0.1667, 0.1667, 0.4747], ["C", 0.3333, 0.5, 0.4747], ["C", 0.5, 0.8333, 0.4747], ["C", 0.5, 0.3333, 0.4747], ["C", 0.6667, 0.6667, 0.4747], ["C", 0.8333, 0.0, 0.4747], ["C", 0.6667, 0.1667, 0.4747], ["C", 0.8333, 0.5, 0.4747], ["C", 0.0, 0.8333, 0.4747], ["C", 0.0, 0.3333, 0.4747], ["Si", 0.1667, 0.6667, 0.4335], ["Si", 0.3333, 0.0, 0.4335], ["Si", 0.1667, 0.1667, 0.4335], ["Si", 0.3333, 0.5, 0.4335], ["Si", 0.5, 0.8333, 0.4335], ["Si", 0.5, 0.3333, 0.4335], ["Si", 0.6667, 0.6667, 0.4335], ["Si", 0.8333, 0.0, 0.4335], ["Si", 0.6667, 0.1667, 0.4335], ["Si", 0.8333, 0.5, 0.4335], ["Si", 0.0, 0.8333, 0.4335], ["Si", 0.0, 0.3333, 0.4335], ["C", 1.0, 0.5, 0.4199], ["C", 0.1667, 0.8333, 0.4199], ["C", 0.0, 0.0, 0.4199], ["C", 0.1667, 0.3333, 0.4199], ["C", 0.3333, 0.6667, 0.4199], ["C", 0.3333, 0.1667, 0.4199], ["C", 0.5, 0.5, 0.4199], ["C", 0.6667, 0.8333, 0.4199], ["C", 0.5, 1.0, 0.4199], ["C", 0.6667, 0.3333, 0.4199], ["C", 0.8333, 0.6667, 0.4199], ["C", 0.8333, 0.1667, 0.4199], ["Si", 1.0, 0.5, 0.3785], ["Si", 0.1667, 0.8333, 0.3785], ["Si", 0.0, 0.0, 0.3785], ["Si", 0.1667, 0.3333, 0.3785], ["Si", 0.3333, 0.6667, 0.3785], ["Si", 0.3333, 0.1667, 0.3785], ["Si", 0.5, 0.5, 0.3785], ["Si", 0.6667, 0.8333, 0.3785], ["Si", 0.5, 1.0, 0.3785], ["Si", 0.6667, 0.3333, 0.3785], ["Si", 0.8333, 0.6667, 0.3785], ["Si", 0.8333, 0.1667, 0.3785], ["C", 0.1667, 0.6667, 0.3647], ["C", 0.3333, 0.0, 0.3647], ["C", 0.1667, 0.1667, 0.3647], ["C", 0.3333, 0.5, 0.3647], ["C", 0.5, 0.8333, 0.3647], ["C", 0.5, 0.3333, 0.3647], ["C", 0.6667, 0.6667, 0.3647], ["C", 0.8333, 0.0, 0.3647], ["C", 0.6667, 0.1667, 0.3647], ["C", 0.8333, 0.5, 0.3647], ["C", 0.0, 0.8333, 0.3647], ["C", 0.0, 0.3333, 0.3647], ["H", 0.1667, 0.6667, 0.3414], ["H", 0.3333, 0.0, 0.3414], ["H", 0.1667, 0.1667, 0.3414], ["H", 0.3333, 0.5, 0.3414], ["H", 0.5, 0.8333, 0.3414], ["H", 0.5, 0.3333, 0.3414], ["H", 0.6667, 0.6667, 0.3414], ["H", 0.8333, 0.0, 0.3414], ["H", 0.6667, 0.1667, 0.3414], ["H", 0.8333, 0.5, 0.3414], ["H", 0.0, 0.8333, 0.3414], ["H", 0.0, 0.3333, 0.3414], ["Si", 0.0005, 0.5015, 0.9985], ["Si", 0.1641, 0.8329, 0.0008], ["Si", 0.9978, 0.9962, 0.9991], ["Si", 0.165, 0.332, 0.0073], ["Si", 0.3253, 0.664, 0.9991], ["Si", 0.3362, 0.1696, 0.9959], ["Si", 0.4999, 0.5014, 0.9972], ["Si", 0.6659, 0.8332, 0.9989], ["Si", 0.4982, 0.9982, 0.0076], ["Si", 0.668, 0.3333, 0.9972], ["Si", 0.8325, 0.6665, 0.9991], ["Si", 0.8327, 0.1621, 0.0003], ["C", 0.164, 0.6656, 0.0142], ["C", 0.3333, 0.0034, 0.0134], ["C", 0.1682, 0.1655, 0.0126], ["C", 0.3332, 0.5001, 0.0132], ["C", 0.4966, 0.8298, 0.0135], ["C", 0.5009, 0.3343, 0.0115], ["C", 0.6637, 0.6663, 0.013], ["C", 0.832, 0.9976, 0.014], ["C", 0.6665, 0.1667, 0.0134], ["C", 0.8327, 0.4976, 0.0129], ["C", 0.9985, 0.8327, 0.0142], ["C", 0.9981, 0.3327, 0.0138], ["Si", 0.1652, 0.666, 0.0548], ["Si", 0.3333, 0.0013, 0.0553], ["Si", 0.1674, 0.1662, 0.055], ["Si", 0.3339, 0.5003, 0.0552], ["Si", 0.4992, 0.8322, 0.0554], ["Si", 0.5009, 0.3342, 0.0535], ["Si", 0.6666, 0.6664, 0.0541], ["Si", 0.8329, 0.9985, 0.0547], ["Si", 0.6668, 0.1673, 0.0553], ["Si", 0.8331, 0.5, 0.054], ["Si", 0.9985, 0.8322, 0.0547], ["Si", 0.9994, 0.3334, 0.0555], ["C", 0.1667, 0.5, 0.0686], ["C", 0.3333, 0.8333, 0.0686], ["C", 0.1667, 1.0, 0.0686], ["C", 0.3333, 0.3333, 0.0686], ["C", 0.5, 0.6667, 0.0686], ["C", 0.5, 0.1667, 0.0686], ["C", 0.6667, 0.5, 0.0686], ["C", 0.8333, 0.8333, 0.0686], ["C", 0.6667, 1.0, 0.0686], ["C", 0.8333, 0.3333, 0.0686], ["C", 0.0, 0.6667, 0.0686], ["C", 0.0, 0.1667, 0.0686], ["Si", 0.1667, 0.5, 0.11], ["Si", 0.3333, 0.8333, 0.11], ["Si", 0.1667, 1.0, 0.11], ["Si", 0.3333, 0.3333, 0.11], ["Si", 0.5, 0.6667, 0.11], ["Si", 0.5, 0.1667, 0.11], ["Si", 0.6667, 0.5, 0.11], ["Si", 0.8333, 0.8333, 0.11], ["Si", 0.6667, 1.0, 0.11], ["Si", 0.8333, 0.3333, 0.11], ["Si", 0.0, 0.6667, 0.11], ["Si", 0.0, 0.1667, 0.11], ["C", 0.1667, 0.6667, 0.1237], ["C", 0.3333, 0.0, 0.1237], ["C", 0.1667, 0.1667, 0.1237], ["C", 0.3333, 0.5, 0.1237], ["C", 0.5, 0.8333, 0.1237], ["C", 0.5, 0.3333, 0.1237], ["C", 0.6667, 0.6667, 0.1237], ["C", 0.8333, 0.0, 0.1237], ["C", 0.6667, 0.1667, 0.1237], ["C", 0.8333, 0.5, 0.1237], ["C", 0.0, 0.8333, 0.1237], ["C", 0.0, 0.3333, 0.1237], ["Si", 0.1667, 0.6667, 0.165], ["Si", 0.3333, 0.0, 0.165], ["Si", 0.1667, 0.1667, 0.165], ["Si", 0.3333, 0.5, 0.165], ["Si", 0.5, 0.8333, 0.165], ["Si", 0.5, 0.3333, 0.165], ["Si", 0.6667, 0.6667, 0.165], ["Si", 0.8333, 0.0, 0.165], ["Si", 0.6667, 0.1667, 0.165], ["Si", 0.8333, 0.5, 0.165], ["Si", 0.0, 0.8333, 0.165], ["Si", 0.0, 0.3333, 0.165], ["C", 1.0, 0.5, 0.1786], ["C", 0.1667, 0.8333, 0.1786], ["C", 0.0, 0.0, 0.1786], ["C", 0.1667, 0.3333, 0.1786], ["C", 0.3333, 0.6667, 0.1786], ["C", 0.3333, 0.1667, 0.1786], ["C", 0.5, 0.5, 0.1786], ["C", 0.6667, 0.8333, 0.1786], ["C", 0.5, 1.0, 0.1786], ["C", 0.6667, 0.3333, 0.1786], ["C", 0.8333, 0.6667, 0.1786], ["C", 0.8333, 0.1667, 0.1786], ["Si", 1.0, 0.5, 0.2199], ["Si", 0.1667, 0.8333, 0.2199], ["Si", 0.0, 0.0, 0.2199], ["Si", 0.1667, 0.3333, 0.2199], ["Si", 0.3333, 0.6667, 0.2199], ["Si", 0.3333, 0.1667, 0.2199], ["Si", 0.5, 0.5, 0.2199], ["Si", 0.6667, 0.8333, 0.2199], ["Si", 0.5, 1.0, 0.2199], ["Si", 0.6667, 0.3333, 0.2199], ["Si", 0.8333, 0.6667, 0.2199], ["Si", 0.8333, 0.1667, 0.2199], ["C", 0.1667, 0.6667, 0.2337], ["C", 0.3333, 0.0, 0.2337], ["C", 0.1667, 0.1667, 0.2337], ["C", 0.3333, 0.5, 0.2337], ["C", 0.5, 0.8333, 0.2337], ["C", 0.5, 0.3333, 0.2337], ["C", 0.6667, 0.6667, 0.2337], ["C", 0.8333, 0.0, 0.2337], ["C", 0.6667, 0.1667, 0.2337], ["C", 0.8333, 0.5, 0.2337], ["C", 0.0, 0.8333, 0.2337], ["C", 0.0, 0.3333, 0.2337], ["H", 0.1667, 0.6667, 0.2571], ["H", 0.3333, 0.0, 0.2571], ["H", 0.1667, 0.1667, 0.2571], ["H", 0.3333, 0.5, 0.2571], ["H", 0.5, 0.8333, 0.2571], ["H", 0.5, 0.3333, 0.2571], ["H", 0.6667, 0.6667, 0.2571], ["H", 0.8333, 0.0, 0.2571], ["H", 0.6667, 0.1667, 0.2571], ["H", 0.8333, 0.5, 0.2571], ["H", 0.0, 0.8333, 0.2571], ["H", 0.0, 0.3333, 0.2571], ["O", 0.8331, 0.1728, 0.637], ["O", 0.6585, 0.8232, 0.7572], ["O", 0.7313, 0.0253, 0.852], ["O", 0.7041, 0.6781, 0.6874], ["O", 0.8953, 0.5704, 0.9129], ["O", 0.1133, 0.3717, 0.839], ["Y", 0.5135, 0.6812, 0.6655], ["Y", 0.9095, 0.5254, 0.8647], ["O", 0.4972, 0.9579, 0.7808], ["O", 0.2356, 0.3963, 0.7835], ["O", 0.6817, 0.0944, 0.7204], ["O", 0.8252, 0.6608, 0.9645], ["Y", 0.8474, 0.0043, 0.9355], ["O", 0.1626, 0.8898, 0.8159], ["O", 0.0093, 0.4972, 0.9633], ["O", 0.3959, 0.4964, 0.6952], ["O", 0.9088, 0.9636, 0.8922], ["Y", 0.1518, 0.704, 0.9337], ["O", 0.9277, 0.9663, 0.7113], ["Y", 0.156, 0.9674, 0.8647], ["Y", 0.2557, 0.7994, 0.6741], ["O", 0.6082, 0.5406, 0.7761], ["O", 0.496, 0.4918, 0.6365], ["Ga", 0.3058, 0.5936, 0.782], ["Y", 0.9842, 0.3644, 0.7953], ["Y", 0.0483, 0.6366, 0.7356], ["O", 0.9927, 0.8123, 0.7556], ["Y", 0.6726, 0.3979, 0.8078], ["O", 0.6914, 0.8388, 0.6358], ["O", 0.7126, 0.7056, 0.9101], ["Ga", 0.5809, 0.9896, 0.8787], ["O", 0.4914, 0.5047, 0.9615], ["O", 0.1501, 0.5802, 0.6947], ["O", 0.5834, 0.305, 0.6917], ["O", 0.6801, 0.4353, 0.8548], ["O", 0.3837, 0.8521, 0.9248], ["O", 0.8148, 0.5408, 0.7246], ["O", 0.2668, 0.857, 0.726], ["O", 0.1581, 0.6637, 0.8527], ["Y", 0.4819, 0.7106, 0.9287], ["Y", 0.2437, 0.2772, 0.8247], ["Ga", 0.1038, 0.6963, 0.8164], ["O", 0.0486, 0.0658, 0.8355], ["O", 0.6724, 0.3236, 0.9614], ["Y", 0.4886, 0.8761, 0.7354], ["O", 0.4466, 0.6821, 0.8097], ["Ga", 0.2425, 0.4929, 0.7134], ["O", 0.67, 0.0868, 0.9144], ["O", 0.8406, 0.6711, 0.6347], ["O", 0.669, 0.3314, 0.636], ["O", 0.2998, 0.2175, 0.7204], ["Y", 0.9991, 0.9555, 0.7939], ["Y", 0.4487, 0.0805, 0.924], ["O", 0.3377, 0.1699, 0.9606], ["Y", 0.978, 0.1876, 0.8712], ["Y", 0.6438, 0.1411, 0.6693], ["O", 0.4254, 0.4606, 0.8504], ["Y", 0.9102, 0.1541, 0.7314], ["O", 0.3313, 0.6704, 0.6363], ["O", 0.4301, 0.032, 0.8769], ["O", 0.1166, 0.8663, 0.9085], ["O", 0.6564, 0.8414, 0.9637], ["O", 0.4295, 0.2219, 0.8298], ["Y", 0.8926, 0.8556, 0.6672], ["O", 0.1728, 0.3234, 0.6352], ["Ga", 0.4878, 0.338, 0.8659], ["O", 0.4899, 0.315, 0.9067], ["Y", 0.7018, 0.0172, 0.8021], ["O", 0.4861, 0.0081, 0.6348], ["Y", 0.1523, 0.9828, 0.7214], ["O", 0.3104, 0.5168, 0.9065], ["O", 0.9025, 0.339, 0.8834], ["O", 0.0241, 0.2311, 0.9207], ["Y", 0.3197, 0.587, 0.8602], ["O", 0.7634, 0.8278, 0.813], ["Ga", 0.9165, 0.7677, 0.9044], ["O", 0.032, 0.0093, 0.6329], ["O", 0.1509, 0.6241, 0.7836], ["O", 0.9226, 0.7535, 0.8631], ["O", 0.5338, 0.2592, 0.7682], ["O", 0.8397, 0.3343, 0.6865], ["Y", 0.3905, 0.3027, 0.6781], ["O", 0.9963, 0.5137, 0.6354], ["Y", 0.6704, 0.5051, 0.9335], ["Y", 0.3794, 0.0603, 0.7952], ["O", 0.5246, 0.7881, 0.8796], ["O", 0.914, 0.5374, 0.8139], ["O", 0.8324, 0.1646, 0.9656], ["O", 0.2695, 0.0458, 0.6772], ["O", 0.9999, 0.0023, 0.9645], ["Y", 0.2614, 0.2997, 0.9211], ["O", 0.2233, 0.1978, 0.8791], ["O", 0.4782, 0.8483, 0.687], ["O", 0.9335, 0.3783, 0.7493], ["O", 0.3169, 0.6541, 0.9644], ["O", 0.0969, 0.306, 0.706], ["Y", 0.74, 0.8106, 0.862], ["O", 0.1764, 0.8456, 0.9665], ["O", 0.1737, 0.8482, 0.632], ["O", 0.2254, 0.1297, 0.7797], ["O", 0.0181, 0.7656, 0.6904], ["Ga", 0.609, 0.7008, 0.7901], ["Y", 0.7055, 0.3087, 0.7333], ["Y", 0.7788, 0.7257, 0.733], ["O", 0.3475, 0.6236, 0.7429], ["Y", 0.0308, 0.3679, 0.664], ["O", 0.9189, 0.1191, 0.7793], ["Y", 0.3841, 0.3397, 0.7575], ["Y", 0.796, 0.511, 0.6725], ["O", 0.7516, 0.2415, 0.8044], ["Y", 0.8691, 0.3211, 0.9294], ["Ga", 0.2287, 0.0441, 0.6395]]}, "definitions": "The barrier for holes is the channel's valence edge less the insulator's, and that for electrons is the insulator's conduction edge less the channel's. By our own rule, the glass's valence edge passes over one filled level for every 20 anions, which in oxides usually puts it 0.2 to 0.7 eV under the highest, and with nitrogen can put it further. Its conduction edge passes over up to as many empty levels that are spread over fewer than ten atoms.", "run_times": ["r²SCAN and HSE06 on the channel's crystal (8 atoms): 8 s on 16 vCPUs (Intel Xeon).", "melt, quench and vibrations of the glass with PET-MAD, 6 runs (100 atoms): 1,269 to 1,953 s each on 4 vCPUs (AMD EPYC).", "r²SCAN relaxation of the glass in the DFT code, 6 runs (100 atoms): 99 to 642 s each on 16 vCPUs (AMD EPYC, Intel Xeon).", "levels of the glass in the DFT code, once with HSE06 and twice with dielectric-dependent PBE0, 6 runs (100 atoms): 203 to 307 s each on 16 vCPUs (AMD EPYC).", "melt and quench of the insulator on the channel with PET-MAD, 10 runs (280 atoms): 1,130 to 2,402 s each on 16 vCPUs (AMD EPYC).", "r²SCAN relaxation of the stack in the DFT code, 10 runs (376 atoms): 203 to 528 s each on 16 vCPUs (AMD EPYC, Intel Xeon)."]}